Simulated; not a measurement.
{"formula": "Cu3AsS4", "space_group": "I-42m", "property": "surface energy and work function", "of": {"face": "(1 0 2)", "termination": "Cu3AsS4, with Cu3AsS4 at 1.86 Å beneath it as cut"}, "method": {"name": "r²SCAN on a slab", "program": "dft", "known_error": "In our r²SCAN tests, work functions were 0.2 eV too low on average and up to 0.7 (37 faces of 16 crystals), and five elements' mean surface energies within 21% of measurement; compounds' are untested."}, "notes": ["The surface stress is rough: in our test on one face of a metal, it went from 0.8 to 1.9 N/m with the mesh and the thickness.", "The cut breaks 7.7 Cu–S (2.27 to 2.30 Å) and 2.6 As–S (2.26 Å) bonds per nm², for the two new faces together.", "The slab is bare and stoichiometric. A learned potential (PET-OMat) chose its cut and starting positions, from which r²SCAN relaxed it. A reconstruction may have been missed, and no other thickness was tried.", "The remaining notes are on the crystal's structure and ground state.", "r²SCAN puts Cu's and Ag's filled d levels too high, so such a compound's gap is typically 0.6 to 1.1 eV too narrow, and can close."], "caution": "Some of these results are doubtful; see the notes after them.", "structure": {"cell": {"a": 5.258, "c": 10.481}, "sites": [["Cu", "2a", 0, 0, 0], ["Cu", "4d", 0, 0.5, 0.25], ["As", "2b", 0, 0, 0.5], ["S", "8i", 0.2531, 0.2531, 0.1258]], "relaxed_in": "r²SCAN", "starting_structure": "a calculated one from the Materials Cloud three-dimensional crystals database, as copied in the data set Massive Atomic Diversity", "slab": {"atoms": 48, "thickness_A": 11.1, "surface_cell": {"a": 5.26, "b": 14.85, "gamma": 90.0}}}, "values": {"surface_energy_J_per_m2": 0.35, "work_function_eV": 5.53, "tensile_surface_stress_averaged_over_directions_N_per_m": 0.4, "outer_atoms_move_out_from_slab_middle_A": {"S": {"least": -0.07, "greatest": 0.15}, "Cu": {"least": -0.55, "greatest": -0.41}, "As": 0.15}}, "ground_state": {"method": "r²SCAN", "program": "dft", "energy_above_hull_meV_per_atom": 22, "magnetic_order": "none"}, "notes_on_the_results": {"notes": ["The atoms of so soft a crystal can stay where the learned potential left them, with forces under the limit, so the outer atoms' moves are unsure."]}, "run_times": {"this_property": ["The learned potential PET-OMat, first guess at the structure, which DFT may not use (8 atoms): 9 s on 4 vCPUs (Intel Xeon).", "The learned potential PET-OMat, screening and relaxations of candidate slabs, 3 runs (at most 112 atoms): from 34 s (1 face) to 5.0 min (13 faces) on 16 vCPUs (AMD EPYC), summing to 6.2 min.", "r²SCAN relaxation in a fixed cell, 3 runs (cell with vacuum): from 3.0 min (24 atoms, 36 k-points, 7 steps) to 4.3 min (48 atoms, 21 k-points, 4 steps) on 16 vCPUs, summing to 11 min.", "r²SCAN single point, 4 runs: from 33 s (24 atoms, 81 k-points, cell with vacuum) to 5.3 min (48 atoms, 44 k-points, cell with vacuum) on 16 vCPUs, summing to 9.2 min.", "r²SCAN single point, 2 runs (8 atoms): 57 s (1,573 k-points) and 76 s (1,458 k-points) on 4 vCPUs.", "r²SCAN single point with band energies (24 atoms, 121 k-points, bands at 28 k-points, cell with vacuum): 3.5 min on 16 vCPUs (Intel Xeon).", "Together these used 8.2 vCPU-hours.", "These runs were for 3 cuts of its faces together."]}}